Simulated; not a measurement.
{"material": "amorphous SiO₂/largely crystalline HfO₂ with an oxide layer of 50% C and 50% Dy", "family": "dipole layers between amorphous silica and largely crystalline hafnia", "design": {"dopant": "Dy", "codopant": "C", "share": 50}, "added_cations_1e14_per_cm2": {"C": 3.63, "Dy": 3.63}, "method": "Learned potentials made this structure. NEP89 quenched the two films, and PET-MAD relaxed them, and then, with every mass set to 25 u, melted the middle of the stack at 5000 K, held it at 3200 K for 4.5 ps, cooled it to 1400 K in 9 ps and then to 100 K, and relaxed it. r²SCAN in our DFT code at 500 eV (PAW, Γ point, dipole correction) then relaxed it for up to 12 steps, towards 0.12 eV/Å. Atoms tagged 0 stayed where the potentials put them, and those tagged 2 moved as one body. The undoped stacks' and crystalline oxides' values were calculated beforehand in our DFT code, with the same PAW files. A threshold shift is the vacuum step of a blank, which is the same stack with a layer of HfO₂, less this stack's. The learned potential is poor for open 4f shells, so it melted Y in place of Dy, and only the DFT relaxation tells the two apart. There Dy is trivalent, with its 4f electrons held in the core, so their levels are left out of the gap. In trials with C alone, no chain of bonds joined the silica to the hafnia in 12 of 16 cells. The shift of such a cell is that of two separate faces with the oxide between them, and not of a bonded gate stack. About half of the carbon was free CO₂.", "check_against_measurements": "This method missed its check: for six elements, differences between mean shifts were 0.32 V off, where 0.25 was allowed and predicting no change gives 0.44. That supports a large change's direction, and not its size. The other quantities are unchecked. No measured shift was compared for C. Measured with Dy alone, in other stacks: about −0.25 V from a 1 nm cap, of which an unknown share reached the interface (Van Elshocht et al., Journal of Vacuum Science and Technology B 27, 209, 2009).", "limits": "There is no silicon channel, gate metal or fixed charge, and the layer was put at the interface by hand. The potentials have no explicit long-range electrostatics. PET-MAD's energies favour large dipoles more than r²SCAN's do, so it probably exaggerates differences between layers. The slab's free faces can set its gap. The melt's height is fixed by an assumed volume for each oxide, which the added thickness mostly repeats.", "note": "This is one small glass. Its step scatters from glass to glass by 0.6 to 1.2 V, depending on the layer, so only the mean of many is a prediction. A state's shares are as our DFT code divides it among the atoms, and another division would give other shares.", "caution": "Some of these results are doubtful; see the notes after them.", "zero_of_the_shifts": "The blank only adds HfO₂ to HfO₂, which should shift nothing, yet its vacuum step lies 0.26 ± 0.05 V from that of the stack with no layer, for an unknown cause. So the zero of these shifts is unsure by about that much, and those from the blank were mostly more negative than the measured ones.", "threshold_shift_of_all_cells_V": {"mean": -0.302, "standard_error": 0.087, "cells": 124, "mean_from_the_stack_with_no_layer": -0.033}, "r2SCAN": {"vacuum_step_hafnia_less_silica_eV": -1.413, "slab_gap_eV": 4.029, "highest_filled_state_shares": {"O": 0.94, "Si": 0.01, "Hf": 0.01, "C": 0.01, "Dy": 0.04}, "lowest_empty_state_shares": {"O": 0.44, "Si": 0.0, "Hf": 0.56, "C": 0.0, "Dy": 0.0}, "threshold_shift_V": -0.171, "largest_force_left_eV_per_angstrom": 0.116, "dopants": {"C": {"effective_coordination_number": 2.71, "oxygen_bond_angstrom": 1.252, "share_of_its_oxygens_on_Si": 0.09, "share_of_its_oxygens_on_Hf": 0.45}, "Dy": {"effective_coordination_number": 4.72, "oxygen_bond_angstrom": 2.232, "share_of_its_oxygens_on_Si": 0.18, "share_of_its_oxygens_on_Hf": 0.59}}, "Si_O_Si_bridges": 46, "oxygens_on_one_Si": 4, "O_O_bonds": 0}, "structure_from_the_learned_potentials": {"cell_angstrom": [10.5, 10.5, 30.0], "elements": "O O Si O O O O Si O O O Si O O O Si O Si Si O O O O O O O Si O Si Si O O O Si O O Si O Si O Si O O O O Si O O Si O Si O O O O Si O O Si O O Si Si O O Si Si O Si Si O O O Hf O Hf O Hf Hf Hf Hf Hf O O O O O Hf O O O O O O O Hf O Hf O Hf O Hf O O Hf O Hf O Hf O O O Hf O O O O Hf O O O O O Hf O Hf Hf O O O Hf O Hf O O O O Hf O Hf O O O O C O Dy O C Dy C O O C O Dy O O O Dy O O O O O O", "tags": "0111011001111001111101001101100101010000011001100000110001111011000011011112221212222212111212112221222111221211112221221212112112111111222221211111111111111111111111", "positions_angstrom": [[8.967, 6.445, 8.382], [10.195, 10.252, 13.458], [1.456, 3.259, 12.077], [5.028, 6.813, 9.908], [9.405, 0.626, 8.268], [7.359, 2.885, 15.196], [9.23, 4.824, 10.5], [9.169, 3.607, 6.513], [5.308, 5.463, 5.554], [5.578, 3.554, 13.355], [8.888, 6.42, 12.57], [7.712, 7.423, 11.992], [3.922, 8.08, 11.921], [7.286, 8.563, 8.145], [1.901, 3.538, 7.795], [0.654, 0.213, 12.263], [8.56, 0.447, 10.794], [2.034, 4.333, 9.181], [9.649, 10.43, 9.726], [2.872, 9.402, 9.878], [4.008, 9.13, 7.634], [3.613, 4.718, 9.327], [6.119, 5.39, 7.986], [0.86, 5.498, 9.055], [3.789, 0.412, 11.721], [7.375, 0.865, 13.277], [3.455, 10.267, 8.63], [8.217, 3.908, 12.798], [3.13, 9.442, 11.479], [6.698, 5.622, 6.435], [3.082, 10.198, 5.472], [0.474, 0.186, 10.613], [2.336, 0.606, 7.806], [7.517, 0.006, 11.948], [7.866, 4.524, 6.088], [1.001, 1.787, 12.512], [9.377, 0.523, 6.641], [7.292, 7.122, 6.079], [1.704, 3.716, 6.192], [3.676, 7.601, 5.339], [1.979, 0.696, 6.211], [1.84, 9.562, 12.439], [6.231, 6.901, 12.366], [3.804, 6.419, 7.519], [4.608, 0.813, 9.152], [4.411, 3.757, 12.245], [6.165, 0.189, 11.083], [8.884, 2.026, 6.188], [8.414, 7.812, 9.056], [9.402, 3.874, 8.098], [4.685, 5.792, 8.71], [0.396, 0.261, 6.063], [1.659, 3.413, 10.463], [2.91, 3.455, 12.786], [2.661, 4.949, 5.629], [9.754, 5.168, 9.003], [0.123, 4.007, 5.83], [0.323, 4.377, 12.534], [7.063, 3.807, 13.92], [4.288, 5.337, 11.894], [7.721, 7.334, 10.401], [7.172, 8.71, 6.511], [9.326, 4.889, 12.109], [4.862, 2.702, 11.066], [8.358, 9.813, 6.142], [4.127, 9.036, 6.018], [3.829, 6.07, 5.936], [2.122, 2.226, 5.635], [4.858, 6.803, 11.52], [4.893, 1.101, 10.747], [5.762, 9.239, 5.845], [9.609, 8.83, 9.409], [5.508, 9.466, 15.9], [8.8, 0.473, 20.518], [1.665, 8.201, 19.954], [3.826, 9.49, 23.126], [0.325, 5.609, 24.606], [2.074, 1.654, 24.23], [4.574, 5.56, 19.087], [7.322, 4.246, 23.136], [5.543, 2.578, 20.649], [2.075, 6.906, 24.234], [9.065, 5.656, 22.655], [7.327, 8.054, 24.661], [9.062, 0.406, 22.643], [0.324, 8.052, 24.657], [3.892, 9.443, 21.054], [0.324, 4.243, 23.132], [5.947, 5.734, 17.49], [2.594, 9.095, 16.208], [7.475, 9.392, 20.994], [5.577, 8.376, 22.846], [1.887, 3.413, 18.321], [2.073, 5.655, 22.651], [9.971, 6.293, 19.799], [9.045, 4.268, 20.283], [7.322, 2.801, 24.659], [7.324, 9.492, 23.127], [9.071, 3.13, 22.843], [2.184, 8.032, 17.984], [9.074, 8.376, 22.843], [0.323, 9.491, 23.128], [7.319, 0.359, 24.601], [0.588, 0.716, 16.458], [5.656, 8.892, 20.319], [6.922, 1.27, 20.242], [9.07, 1.655, 24.229], [5.573, 3.129, 22.845], [1.278, 6.398, 20.715], [5.576, 5.658, 22.653], [3.971, 7.193, 17.734], [7.243, 4.041, 21.036], [4.013, 10.317, 16.971], [2.728, 9.968, 18.538], [3.826, 0.356, 24.6], [2.076, 3.126, 22.84], [0.325, 2.799, 24.652], [9.221, 6.616, 17.923], [5.572, 0.406, 22.641], [3.825, 8.051, 24.657], [5.452, 3.652, 18.959], [2.075, 8.376, 22.842], [1.888, 7.071, 14.326], [5.576, 6.905, 24.239], [8.571, 5.77, 15.986], [5.954, 7.787, 17.145], [5.572, 1.652, 24.23], [0.576, 4.288, 20.995], [3.934, 4.253, 20.944], [0.316, 0.359, 24.599], [2.079, 10.309, 20.471], [5.404, 9.422, 18.422], [2.296, 3.147, 20.161], [0.352, 7.592, 17.195], [2.488, 5.815, 19.36], [1.186, 1.473, 19.878], [7.321, 5.609, 24.617], [9.073, 6.906, 24.239], [3.821, 2.798, 24.659], [3.824, 4.243, 23.134], [2.071, 0.404, 22.647], [9.305, 2.362, 19.844], [3.824, 5.608, 24.608], [5.481, 6.968, 20.055], [8.76, 0.124, 17.403], [3.727, 1.664, 20.416], [0.456, 9.523, 15.372], [4.606, 3.552, 16.193], [4.445, 2.343, 16.334], [0.258, 2.076, 17.952], [3.026, 6.958, 14.536], [8.682, 4.601, 18.327], [6.905, 5.364, 14.56], [7.566, 6.188, 15.318], [8.313, 1.32, 17.214], [6.792, 3.758, 17.23], [7.836, 8.963, 12.432], [3.388, 1.639, 16.122], [7.118, 7.366, 15.406], [7.072, 0.592, 15.305], [9.252, 10.287, 18.541], [4.154, 6.822, 14.751], [7.692, 7.746, 18.147], [8.693, 9.794, 16.413], [0.144, 9.897, 21.056], [5.472, 1.584, 16.799]]}, "structure_after_r2SCAN": {"cell_angstrom": [10.5, 10.5, 30.0], "elements": "O O Si O O O O Si O O O Si O O O Si O Si Si O O O O O O O Si O Si Si O O O Si O O Si O Si O Si O O O O Si O O Si O Si O O O O Si O O Si O O Si Si O O Si Si O Si Si O O O Hf O Hf O Hf Hf Hf Hf Hf O O O O O Hf O O O O O O O Hf O Hf O Hf O Hf O O Hf O Hf O Hf O O O Hf O O O O Hf O O O O O Hf O Hf Hf O O O Hf O Hf O O O O Hf O Hf O O O O C O Dy O C Dy C O O C O Dy O O O Dy O O O O O O", "tags": "0111011001111001111101001101100101010000011001100000110001111011000011011112221212222212111212112221222111221211112221221212112112111111222221211111111111111111111111", "positions_angstrom": [[8.967, 6.445, 8.382], [10.179, 10.306, 13.406], [1.446, 3.3, 12.07], [5.025, 6.828, 9.896], [9.405, 0.626, 8.268], [7.33, 3.03, 15.186], [9.23, 4.846, 10.502], [9.169, 3.607, 6.513], [5.308, 5.463, 5.554], [5.57, 3.592, 13.328], [8.905, 6.492, 12.556], [7.711, 7.472, 11.977], [3.902, 8.081, 11.913], [7.286, 8.563, 8.145], [1.901, 3.538, 7.795], [0.667, 0.25, 12.232], [8.617, 0.491, 10.806], [2.034, 4.34, 9.176], [9.67, 10.44, 9.72], [2.874, 9.417, 9.884], [4.008, 9.13, 7.634], [3.613, 4.721, 9.323], [6.119, 5.39, 7.986], [0.86, 5.498, 9.055], [3.856, 0.397, 11.73], [7.385, 0.946, 13.249], [3.455, 10.267, 8.63], [8.203, 4.01, 12.798], [3.142, 9.457, 11.481], [6.698, 5.622, 6.435], [3.082, 10.198, 5.472], [0.512, 0.196, 10.581], [2.336, 0.606, 7.806], [7.547, 0.067, 11.937], [7.866, 4.524, 6.088], [0.992, 1.827, 12.487], [9.377, 0.523, 6.641], [7.292, 7.122, 6.079], [1.704, 3.716, 6.192], [3.676, 7.601, 5.339], [1.979, 0.696, 6.211], [1.859, 9.617, 12.438], [6.23, 6.945, 12.352], [3.804, 6.419, 7.519], [4.608, 0.813, 9.152], [4.398, 3.783, 12.226], [6.223, 0.258, 11.032], [8.884, 2.026, 6.188], [8.414, 7.812, 9.056], [9.402, 3.874, 8.098], [4.685, 5.792, 8.71], [0.396, 0.261, 6.063], [1.656, 3.43, 10.46], [2.901, 3.493, 12.779], [2.661, 4.949, 5.629], [9.754, 5.168, 9.003], [0.123, 4.007, 5.83], [0.324, 4.427, 12.535], [7.034, 3.926, 13.899], [4.294, 5.357, 11.869], [7.709, 7.339, 10.391], [7.172, 8.71, 6.511], [9.333, 4.955, 12.107], [4.836, 2.717, 11.053], [8.358, 9.813, 6.142], [4.127, 9.036, 6.018], [3.829, 6.07, 5.936], [2.122, 2.226, 5.635], [4.856, 6.824, 11.51], [4.916, 1.119, 10.734], [5.762, 9.239, 5.845], [9.601, 8.837, 9.426], [5.471, 9.667, 15.814], [8.717, 0.794, 20.411], [1.447, 8.547, 19.853], [3.722, 9.896, 23.016], [0.22, 6.014, 24.496], [1.969, 2.059, 24.12], [4.466, 5.835, 18.928], [7.217, 4.652, 23.026], [5.46, 2.898, 20.579], [1.97, 7.311, 24.124], [8.96, 6.062, 22.545], [7.222, 8.459, 24.551], [8.957, 0.811, 22.533], [0.219, 8.457, 24.547], [3.793, 9.745, 20.949], [0.219, 4.648, 23.022], [5.92, 5.952, 17.415], [2.518, 9.294, 16.109], [7.353, 9.754, 20.895], [5.472, 8.781, 22.736], [1.809, 3.835, 18.302], [1.968, 6.061, 22.541], [9.882, 6.554, 19.67], [8.976, 4.563, 20.172], [7.217, 3.206, 24.549], [7.219, 9.897, 23.017], [8.966, 3.535, 22.733], [2.135, 8.232, 17.914], [8.968, 8.781, 22.732], [0.218, 9.896, 23.018], [7.214, 0.764, 24.491], [0.537, 0.982, 16.436], [5.556, 9.16, 20.244], [6.855, 1.654, 20.117], [8.965, 2.061, 24.119], [5.468, 3.535, 22.735], [1.175, 6.727, 20.577], [5.471, 6.063, 22.543], [3.959, 7.457, 17.547], [7.164, 4.398, 20.917], [3.954, 10.5, 16.86], [2.738, 10.147, 18.453], [3.721, 0.762, 24.49], [1.971, 3.532, 22.73], [0.22, 3.205, 24.542], [9.195, 6.828, 17.765], [5.466, 0.812, 22.531], [3.72, 8.456, 24.547], [5.316, 3.91, 18.865], [1.97, 8.782, 22.732], [1.502, 7.206, 14.271], [5.471, 7.31, 24.129], [8.564, 6.001, 15.829], [5.936, 8.013, 17.07], [5.467, 2.057, 24.12], [0.504, 4.625, 20.895], [3.764, 4.642, 20.804], [0.211, 0.764, 24.489], [1.983, 10.58, 20.324], [5.388, 9.653, 18.338], [2.189, 3.4, 20.112], [0.303, 7.854, 17.089], [2.381, 6.323, 19.136], [1.169, 1.724, 19.612], [7.216, 6.015, 24.507], [8.968, 7.312, 24.128], [3.716, 3.204, 24.549], [3.72, 4.648, 23.023], [1.966, 0.809, 22.537], [9.297, 2.658, 19.788], [3.719, 6.014, 24.498], [5.373, 7.248, 19.9], [8.73, 0.376, 17.359], [3.658, 1.987, 20.381], [0.395, 9.737, 15.385], [4.559, 3.76, 16.127], [4.394, 2.55, 16.284], [0.186, 2.466, 17.809], [2.639, 6.992, 14.425], [8.663, 4.796, 18.192], [6.822, 5.471, 14.542], [7.497, 6.348, 15.224], [8.275, 1.568, 17.179], [6.718, 3.944, 17.192], [7.826, 9.014, 12.398], [3.327, 1.858, 16.08], [7.003, 7.508, 15.299], [7.029, 0.783, 15.282], [9.2, 10.519, 18.49], [3.759, 6.754, 14.59], [7.698, 7.956, 18.028], [8.666, 10.054, 16.355], [0.042, 10.297, 20.965], [5.416, 1.79, 16.748]]}, "notes_on_the_results": {"known_limit": "Where our DFT code holds a lanthanide's 4f shell in the core, it uses pslibrary's PAW files with an added f projector. That projector was set by agreement with VASP, so a repeat in VASP isn't wholly independent. "}, "run_times": ["melt and quench of 2 cells with the learned potential PET-MAD, 64 runs (166 atoms): 3,417 to 6,874 s each on 4 vCPUs (AMD EPYC, Intel Xeon).", "r²SCAN relaxation in our DFT code, 124 runs (166 atoms): 164 to 922 s each on 16 vCPUs (AMD EPYC, Intel Xeon).", "HSE06 single point in our DFT code, 4 runs (166 atoms): 474 to 797 s each on 16 vCPUs (AMD EPYC, Intel Xeon)."]}